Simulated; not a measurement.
{"formula": "CaMgSi2P4", "space_group": "I-4", "property": "effective masses", "method": {"name": "r²SCAN without spin–orbit coupling or phonons, as the bare bands' conductivity masses, averaged over each edge's carriers at 300 K", "program": "The DFT code and BoltzTraP2 26.3.1", "known_error": "In our tests against HSE06 with spin–orbit coupling, r²SCAN's mean masses were 8% off for the electrons of 12 semiconductors and 13% off for the holes of nine, which were mostly too light."}, "notes": ["A carrier's mass is the harmonic mean over directions.", "The distance to the next band is the least at one k-point, among the states within 0.1 eV of the edge.", "Coordinates of k are in the reciprocal axes of the conventional cell.", "The remaining notes are on the crystal's structure and ground state.", "The gap in r²SCAN is typically 20 to 30% too narrow, by our tests."], "structure": {"cell": {"a": 6.256, "c": 8.685}, "sites": [["Ca", "2a", 0, 0, 0], ["Mg", "2c", 0, 0.5, 0.25], ["Si", "2b", 0, 0, 0.5], ["Si", "2d", 0, 0.5, 0.75], ["P", "8g", 0.187, 0.2361, 0.6356]], "relaxed_in": "r²SCAN", "starting_structure": "a calculated one from the Open Quantum Materials Database"}, "values": {"electron_mass_mₑ": 0.63, "electron_masses_by_direction_mₑ": {"in the ab plane": 0.59, "along c": 0.72}, "electron_density_of_states_mass_mₑ": 0.78, "effective_density_of_conduction_states_at_300_K_per_cm3": 1.7e+19, "conduction_bottom_at": "near k = (0, 0, 0.1)", "distance_to_the_next_conduction_band_eV": 0.16, "hole_mass_mₑ": 0.61, "hole_masses_by_direction_mₑ": {"in the ab plane": 1.0, "along c": 0.33}, "hole_density_of_states_mass_mₑ": 0.68, "effective_density_of_valence_states_at_300_K_per_cm3": 1.4e+19, "valence_top_at": "Γ", "distance_to_the_next_valence_band_eV": 0.56}, "ground_state": {"method": "r²SCAN", "program": "dft", "energy_above_hull_meV_per_atom": 65, "magnetic_order": "none"}, "run_times": {"this_property": ["r²SCAN single point with band energies, 3 runs (8 atoms, 4×4×4 k-mesh): from 6 s (bands at 1 k-point) to 13 s (bands at 52 k-points) on 4 vCPUs (AMD EPYC), summing to 31 s.", "r²SCAN single point with band energies, 4 runs (8 atoms, 4×4×4 k-mesh): from 7 s (bands at 255 k-points) to 11 s (bands at 320 k-points) on 16 vCPUs (AMD EPYC), summing to 36 s.", "BoltzTraP2, band interpolation and Boltzmann transport (8 atoms, 4 bands, 649 irreducible k-points): 28 s on 4 vCPUs (AMD EPYC).", "Together these used 14 vCPU-minutes."]}}